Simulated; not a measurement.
{"formula": "Cs2Mg2Po3", "space_group": "C2/m", "property": "electric field gradients and quadrupole couplings", "method": {"name": "r²SCAN+rVV10", "program": "dft", "known_error": "In our tests on 74 crystals, 83 quadrupole couplings of various elements lay typically 10% from the measured ones, and within 25% four times in five, though small ones can be far off."}, "notes": ["The gradients are for atoms at rest. Vzz is the tensor's principal value of largest size. A coupling is the size of eQVzz/h, for the isotope's tabulated quadrupole moment Q (Stone, IAEA, INDC(NDS)-0833, 2021). A site's number counts its element's sites in the structure's order.", "Spin–orbit coupling is left out, which can move the gradients at and beside Po. In our tests it moved some heavy elements' by next to nothing, and Bi's in Bi₂Se₃ by over half.", "We haven't compared a gradient at Po1 and Po2 with measurement, so the known error doesn't cover it.", "The remaining notes are on the crystal's structure and ground state.", "Nearly all the compounds of Po from which the hull is built are copies of like elements' compounds, so a missing competing phase is likelier than usual.", "Without spin–orbit coupling, the gap in r²SCAN+rVV10 of a compound of Pb, Bi or Po can be far wider than the real one, as it is in PbTe and Bi₂Te₃.", "With spin–orbit coupling a gap in r²SCAN+rVV10 is usually too narrow, so it needn't be nearer the real one than the gap without."], "values": {"sites": {"Cs": {"Vzz_1e21_V_per_m2": 6.66, "asymmetry": 0.6, "isotope": "133Cs", "quadrupole_coupling_size_MHz": 0.553, "highest_NQR_line_MHz": 0.114}, "Mg": {"Vzz_1e21_V_per_m2": -0.33, "asymmetry": 0.69, "Vzz_axis": "towards a neighbouring Po", "isotope": "25Mg", "quadrupole_coupling_size_MHz": 1.61, "highest_NQR_line_MHz": 0.447}, "Po1": {"Vzz_1e21_V_per_m2": 49.2, "asymmetry": 0.47}, "Po2": {"Vzz_1e21_V_per_m2": -24.1, "asymmetry": 0.24}}}, "structure": {"cell": {"a": 15.635, "b": 4.768, "c": 9.59, "beta": 123.39}, "sites": [["Cs", "4i", 0.4345, 0, 0.6515], ["Mg", "4i", 0.1965, 0, 0.0666], ["Po", "2a", 0, 0, 0], ["Po", "4i", 0.1851, 0, 0.7503]], "relaxed_in": "r²SCAN+rVV10", "starting_structure": "a guess, made by putting other elements into another crystal's structure, with its cell estimated from like compounds, by learned potentials and a fit to DFT's volumes"}, "ground_state": {"method": "r²SCAN+rVV10", "program": "dft", "energy_above_hull_meV_per_atom": 45, "magnetic_order": "none"}, "run_times": {"this_property": ["r²SCAN+rVV10 single point with electric field gradients (7 atoms, 135 k-points): 16 s on 4 vCPUs (AMD EPYC)."]}}